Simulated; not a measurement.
{"formula": "In2GeS", "space_group": "I-42d", "property": "pair of antisites", "of": {"defect": "Ge and In on each other's sites", "charge": 0}, "method": {"name": "r²SCAN+rVV10 supercell, relaxed in a fixed cell", "program": "dft", "known_error": "It wasn't checked against measurement; in our tests larger cells changed it by up to 0.52 eV, and may change it by more where the two atoms aren't neighbours or leave their sites."}, "notes": ["Two nearby atoms of unlike elements, from among Ge and In, were exchanged in a supercell of 64 atoms that repeats every 12.0 Å, and all atoms were relaxed in the fixed cell.", "Only the neutral defect was calculated, though in a crystal with a gap a charged one may cost less."], "caution": "The crystal's structure or ground state is in some doubt; see the notes after the results.", "values": {"energy_to_exchange_two_nearby_atoms_eV": 1.57}, "structure": {"cell": {"a": 5.979, "c": 12.264}, "sites": [["In", "8d", 0.2425, 0.25, 0.125], ["Ge", "4a", 0, 0, 0], ["S", "4b", 0, 0, 0.5]], "relaxed_in": "r²SCAN+rVV10", "starting_structure": "a calculated one from the Alexandria database"}, "ground_state": {"method": "r²SCAN+rVV10", "program": "dft", "energy_above_hull_meV_per_atom": 33, "magnetic_order": "none"}, "notes_on_the_results": {"notes": ["The pair is Ge–In (2.59 Å), whose exchange takes 1.57 eV.", "The mean distance to the atoms that were nearest to each site goes from 2.59 to 2.68 Å with In on Ge's site (1 Ge and 3 In) and from 2.61 to 2.49 Å with Ge on In's site (1 In, 1 Ge and 2 S, which end at 2.44 to 2.59 Å).", "The crystal's gap in r²SCAN+rVV10 is 0.40 eV, and the swap leaves 2.0 electrons in it, about 0.2 eV above the valence band.", "A learned potential (PET-OMat) gave DFT its first guess, and found no other low minimum by pushing the atoms around this pair, leaving aside any in which it goes back.", "The remaining notes are on the crystal's structure and ground state.", "In r²SCAN+rVV10, a gap as narrow as this crystal's is often half the real one, or less."]}, "run_times": {"this_property": ["The learned potential PET-OMat, relaxations of a supercell with an antisite pair (64 atoms, 1 defect position): 35 s on 16 vCPUs (AMD EPYC).", "r²SCAN+rVV10 relaxation in a fixed cell, 2 runs (64 atoms, 9 k-points, 4 steps): 41 to 63 s each on 16 vCPUs (AMD EPYC).", "r²SCAN+rVV10 single point, 3 runs (64 atoms): from 63 s (9 k-points, spin-polarised) to 1.8 min (32 k-points) on 16 vCPUs (AMD EPYC), summing to 3.9 min.", "r²SCAN+rVV10 single point, 2 runs (8 atoms): 8 s (72 k-points) and 11 s (256 k-points) on 4 vCPUs (AMD EPYC).", "Together these used 1.7 vCPU-hours.", "Its runs, timed or not, include those on the perfect crystal."]}}